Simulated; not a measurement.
{"formula": "TaFe4Al3", "space_group": "P4/mmm", "property": "altermagnetism and spin splitting", "method": {"name": "r²SCAN", "program": "dft", "known_error": "Its classing of a given order agreed with a second analysis for all 137 antiferromagnets in our tests, so it is as sure as the calculated order and structure."}, "notes": ["In the calculated order, spins are parallel out to 2.53 Å, and opposed in all of the Fe1–Fe2 pairs at 2.85 Å and in none of the Fe1–Fe1 pairs at 2.97 Å. An element's sites are numbered as they come in the structure. The real crystal's pattern can be another.", "The values leave out spin–orbit coupling.", "The remaining notes are on the crystal's structure and ground state.", "r²SCAN puts the magnetic metals Cr, Fe and Co too low in energy beside many of their compounds, so one that has been made can seem unstable, most of all where that element is among its competing phases.", "r²SCAN can give a metal moments that are too large, or that the real one lacks, and can choose the wrong order."], "caution": "The crystal's structure or ground state is in some doubt; see the notes after the results.", "values": {"is_altermagnet": false, "largest_spin_moment_within_a_sphere_μB": 2.19}, "structure": {"cell": {"a": 3.031, "c": 11.198}, "sites": [["Ta", "1a", 0, 0, 0], ["Fe", "2h", 0.5, 0.5, 0.1326], ["Fe", "2h", 0.5, 0.5, 0.3872], ["Al", "1b", 0, 0, 0.5], ["Al", "2g", 0, 0, 0.2565]], "relaxed_in": "r²SCAN", "starting_structure": "a calculated one from the Alexandria database"}, "ground_state": {"method": "r²SCAN", "program": "dft", "energy_above_hull_meV_per_atom": 83, "magnetic_order": "antiferromagnetic"}, "notes_on_the_results": {"notes": ["It isn't an altermagnet, since a translation takes one spin's atoms to the other's, which makes the two spins' bands the same at every k-point. None of the orders that were searched is one.", "The remaining notes are on the crystal's structure and ground state.", "In its magnetic order, a distortion strains the crystal by up to 2.4%, which is averaged out in the structure that is given."]}}